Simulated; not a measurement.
{"formula": "Y2CoFeO6", "space_group": "C2/m", "property": "Bader charges", "method": {"name": "r²SCAN+U (U = 2.3 eV on Co and 2.5 eV on Fe), with Bader's analysis of the density", "program": "our DFT code", "known_error": "In our tests on over 100 crystals, our DFT code's and VASP's mean charges of an element differed by 0.01 e in the median, and by about 0.3 e at most, in perchlorates, where our DFT code's match a calculation with all the electrons."}, "notes": ["A Bader charge is not an oxidation state: in a salt it's usually smaller, and in an alloy it also counts how the atoms share the space.", "Our own script averages the atoms' charges, and gives any maximum of the density on a bond between two like atoms of a non-metal or metalloid to those atoms.", "The remaining notes are on the crystal's structure and ground state.", "In our tests on oxides, the gap in r²SCAN with a U missed measured ones by 0.5 eV on average, and was about as often too wide as too narrow.", "r²SCAN+U can choose the wrong magnetic order, or give one to a crystal that really has none."], "structure": {"cell": {"a": 9.249, "b": 5.297, "c": 5.357, "beta": 124.52}, "sites": [["Y", "4i", 0.2523, 0, 0.7722], ["Co", "2a", 0, 0, 0], ["Fe", "2d", 0, 0.5, 0.5], ["O", "4i", 0.2452, 0, 0.3504], ["O", "8j", 0.0604, 0.2468, 0.8158]], "relaxed_in": "r²SCAN+U (U = 2.3 eV on Co and 2.5 eV on Fe)", "starting_structure": "a calculated one from the Alexandria database"}, "values": {"mean_charges_e": {"Y": 2.24, "Co": 1.53, "Fe": 1.91, "O": -1.32}, "mean_basin_volumes_Å3": {"Y": 12.4, "Co": 7.1, "Fe": 7.1, "O": 11.5}}, "ground_state": {"method": "r²SCAN+U", "program": "our DFT code", "energy_above_hull_meV_per_atom": 49, "magnetic_order": "ferromagnetic"}, "notes_on_the_results": {"notes": ["The remaining notes are on the crystal's structure and ground state.", "The crystal's relaxation began in space group R-3 with 10 atoms in the primitive cell, and didn't keep that symmetry.", "Another structure of this formula, one built by analogy with a form of Sm₂CoFeO₆, in space group P2_1/c, lies 33 meV per atom below the crystal."]}, "run_times": {"this_property": ["Our DFT code, r²SCAN+U single point with Bader charges (20 atoms, 192 k-points, spin-polarised): 15 min on 4 vCPUs (Intel Xeon)."]}}